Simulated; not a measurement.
{"molecule": "FeI(CO)", "what": "How carbonyliodoiron ionises, takes up an electron and breaks into ions, in the gas", "formula": "CFeIO", "ligands": {"CO": "carbonyl"}, "about": "Each species is calculated as one molecule in vacuum, in its lowest form found. Molecules are chosen to fill series, and some have never been made.", "series": ["The ions of MI(CO), in the gas", "The ions of Fe(CO)X, in the gas", "The ions of FeIₙ(CO), in the gas", "The ions of FeI(CO)ₙ, in the gas", "Ions by the loss of I from MI(CO), in the gas", "Ions by the loss of X from Fe(CO)X, in the gas", "Ions by the loss of I from FeI(CO)ₙ, in the gas", "Ions by the loss of CO from MI(CO), in the gas", "Ions by the loss of CO from Fe(CO)X, in the gas", "Ions by the loss of CO from FeIₙ(CO), in the gas", "Ions by the loss of CO from FeI(CO)ₙ, in the gas"], "method": {"program": "PySCF 2.15.1, with density fitting. Our own code converges most of its orbitals, by direct minimisation, moves the atoms, and does some of its sums in a faster order.", "structures": "Relaxed in ωB97X-D3(BJ) and def2-TZVP (def2-SVP on C and H past 12 atoms), with core potentials beyond Kr, and with diffuse s and p functions for an anion. Differences of its forces gave the harmonic vibrations. Hirshfeld's charges and spins rest on spherical, spin-restricted Hartree–Fock atoms in their ground configurations, with fractional fillings.", "search": "A neutral's shapes, conformers and spins were searched with the learned potential OrbMol-v2, and then with DFT. Each ion was relaxed in its likely spins, first in def2-SVP, from the neutral's structure, from forms that the potential proposed and, with up to 8 atoms, from stretched and bent ones. It's the lowest form that any start reached, even if its bonds changed. Other isomers weren't searched for, and may lie lower.", "energies": "Differences of single points on those structures, with all electrons and scalar relativity (X2C), in x2c-TZVPPall with diffuse s, p and d functions (on H, x2c-TZVPall with a diffuse s). Each electronic state is the lowest found in ωB97X-D3(BJ), and the other methods start from it. Open shells are unrestricted, and so is a singlet where that was found to lower it. The main method is ωB97M-V, whose VV10 term is added after convergence, and B2GP-PLYP is a double hybrid. Each species has the spin that is lowest in ωB97M-V, unless all three other functionals put another lower. PBE0, and r²SCAN more so, tend to spread a hole or an extra electron too widely, which makes such ions too stable. An anion counts only if it holds its electron, in ωB97M-V and at its own structure, since the energy of one that doesn't depends on the basis.", "CCSD(T)": "On BHandHLYP's determinant of the same state, in x2c-QZVPPall with diffuse s to f functions (on H, x2c-TZVPPall with diffuse s and p). The empty orbitals are cut to the natural ones with fillings over about 10⁻⁴, and MP2 adds the rest. The valence is correlated, with the outer core of groups 1 to 12 and the filled d shell of groups 13 and 14. It isn't extrapolated to a complete basis.", "shared_terms": "Every method's value includes the same spin–orbit shift, from two-component X2C with Boettger's screening, in a split-valence basis, with 30% exact and 70% non-collinear Slater exchange, whose spin part is scaled where a transition metal's spin would otherwise change. In tests that scaling itself lowered a state by up to 0.14 eV (2% of an ionisation energy), and which states had it isn't recorded. The shift can also miss much of a degenerate level's lowering, which matters most in small radicals of heavy metals. Adiabatic values and thresholds are for 0 K, with the same unscaled zero-point energies. Vertical ones have none. An affinity is positive where the anion lies below the neutral.", "neutrals_whose_search_was_refined_in_PBE0-D3(BJ)_in_dft": ["FeI", "CO"]}, "checks_against_measurements": ["On 24 measured vertical ionisation energies of transition metals' compounds (d⁰ and d¹⁰ halides and oxides, metallocenes and two carbonyls), ωB97M-V is off by a mean of 0.22 eV (2.3%), which passes the limit of 5% that was set beforehand, as do its trends. It had no case like this one, so this counts as unchecked.", "On 23 measured adiabatic ionisation energies of transition metals' compounds (small oxides, carbonyls, Cp compounds and three monofluorides), ωB97M-V is off by a mean of 0.22 eV (2.9%), which passes the limit of 5% that was set beforehand, as do its trends. It had no case like this one, so this counts as unchecked.", "On 36 measured adiabatic electron affinities of transition metals' compounds (mostly oxides and carbonyls, with only two halides), ωB97M-V is off by a mean of 0.20 eV (9.8%), which passes the limit of 12% that was set beforehand, as do its trends. It had no case like this one, so this counts as unchecked.", "On 14 measured vertical detachment energies (two thirds of them of metal halides' closed-shell anions), ωB97M-V is off by a mean of 0.13 eV (2.7%), but that is too few to judge. It gave no value for 1 more. Its mean signed error is -2.0%, and its largest is 0.22 eV. Its differences between related molecules are 17% off, and 5 of the 5 that are clearly not zero have the right sign. The other methods' mean errors are PBE0-D3(BJ) 11.1% on 14, r²SCAN-D4 15.0% on 14, B2GP-PLYP-D3(BJ) 5.4% on 14, CCSD(T) 1.2% on 14.", "On 16 measured thresholds of dissociative ionisation (of halomethanes, three hydrides and three carbonyls), ωB97M-V is off by a mean of 0.25 eV (2.1%), which passes the limit of 3% that was set beforehand, as do its trends. It had no case like this one, so this counts as unchecked.", "Vertical affinities and the other thresholds have no check of their own."], "check_of_the_search": "120 of these molecules, of up to 25 atoms, were drawn at random and calculated again from other starts, with twice the search. Of 63 main-group ones, 59 kept their ionisation energies and adiabatic affinity within 0.05 eV (about 0.5% of an ionisation energy), and in 1 a value changed by over 0.2 eV or only one search found the ion. Of 57 with a transition metal, 54 kept their ionisation energies and adiabatic affinity within 0.05 eV (about 0.5% of an ionisation energy), and in none a value changed by over 0.2 eV or only one search found the ion.", "check_in_a_second_code": "Psi4 1.11 repeated ωB97M-V's single points for 56 small molecules drawn at random, from its own first guess and with no search for the electronic state. Of 99 adiabatic ionisation energies and affinities, 88 agree within 0.02 eV (about 0.2% of an ionisation energy, or 1% of an affinity), and 9 differ by over 0.1 eV. In 8 of those Psi4's total energies are the higher, as they would be if it stopped in a higher state. The median difference is 0.3 meV. ", "doubts": ["ωB97X-D3(BJ)'s bonds from iodine to heavy atoms are often 1 to 2% shorter than PBE0-D3(BJ)'s, and probably too short and stiff. We estimate that this lowers every method's vertical affinity and detachment energy by about 0.05 eV for each iodine, and by up to 0.3 eV (10 to 17%) in SnI4.", "Some of these results are doubtful; see the notes after them."], "ionisation": {"vertical_ionisation_energy": {"eV": {"ωB97M-V": 8.44, "PBE0-D3(BJ)": 8.33, "r²SCAN-D4": 8.37, "B2GP-PLYP-D3(BJ)": 8.79, "CCSD(T)": 8.39}, "agreement": "They agree on its sign, and span 0.46 eV (5% of ωB97M-V's).", "of_which_eV": {"spin–orbit": -0.16}}, "adiabatic_ionisation_energy": {"eV": {"ωB97M-V": 8.02, "PBE0-D3(BJ)": 8.15, "r²SCAN-D4": 8.43, "B2GP-PLYP-D3(BJ)": 8.35, "CCSD(T)": 8.06}, "agreement": "They agree on its sign, and span 0.41 eV (5% of ωB97M-V's).", "of_which_eV": {"zero-point": -0.01, "spin–orbit": -0.02}}, "the_ion's_relaxation_from_the_neutral's_structure_in_ωB97M-V_eV": -0.56, "the_orbital_that_is_emptied_in_ωB97M-V": {"percent_on": {"I 5p": 44, "Fe 3d": 43, "C 2p": 7, "O 2p": 5}, "rms_radius_Å": 2.0, "without_that_electron_it_is_a": "quintet"}}, "attachment": {"vertical_electron_affinity": {"eV": {"ωB97M-V": 1.27, "PBE0-D3(BJ)": 1.18, "r²SCAN-D4": 1.34, "B2GP-PLYP-D3(BJ)": 0.8, "CCSD(T)": 1.45}, "agreement": "They agree on its sign, and span 0.65 eV (51% of ωB97M-V's).", "of_which_eV": {"spin–orbit": -0.01}}, "adiabatic_electron_affinity": {"eV": {"ωB97M-V": 1.47, "PBE0-D3(BJ)": 1.41, "r²SCAN-D4": 1.51, "B2GP-PLYP-D3(BJ)": 1.06, "CCSD(T)": 1.72}, "agreement": "They agree on its sign, and span 0.66 eV (45% of ωB97M-V's).", "of_which_eV": {"zero-point": -0.01, "spin–orbit": -0.01}}, "anion's_vertical_detachment_energy": {"eV": {"ωB97M-V": 1.7, "PBE0-D3(BJ)": 1.55, "r²SCAN-D4": 1.59, "B2GP-PLYP-D3(BJ)": 1.2, "CCSD(T)": 1.8}, "agreement": "They agree on its sign, and span 0.60 eV (35% of ωB97M-V's).", "of_which_eV": {"spin–orbit": -0.01}}, "the_ion's_relaxation_from_the_neutral's_structure_in_ωB97M-V_eV": -0.21, "the_extra_electron's_orbital_in_the_relaxed_anion_in_ωB97M-V": {"percent_on": {"Fe 3d": 59, "Fe 4s": 38}, "rms_radius_Å": 1.5, "without_that_electron_it_is_a": "quartet"}}, "breaking": {"a_threshold_is": "The least energy that an electron has to bring, for two parts at rest in their lowest forms. An ion can appear later than that, since no barrier or rate of breaking is calculated, and attachment happens only at the molecule's resonances, which aren't calculated either. A negative threshold means that the step gives out energy. To break a bond into neutrals or an ion pair, an electron usually has to excite the molecule first, which can take several eV more than the energy given. Only the breaks that are listed were calculated, and another, such as one within a ligand or the loss of H2 or HX, may need less.", "breaks": [{"parts": [{"species": "Fe(CO)", "name": "carbonyliron", "spins": {"Fe(CO)": "quintet", "Fe(CO)⁺": "quartet", "Fe(CO)⁻": "quartet"}, "in_ωB97M-V_eV": {"adiabatic ionisation energy": 6.3, "adiabatic electron affinity": 0.97}}, {"species": "I", "name": "iodine atom", "spins": {"I": "doublet", "I⁺": "triplet", "I⁻": "singlet"}, "in_ωB97M-V_eV": {"adiabatic ionisation energy": 10.32, "adiabatic electron affinity": 2.92}}], "thresholds": [{"bond dissociation energy at 0 K": "FeI(CO) → Fe(CO) + I", "eV": {"ωB97M-V": 3.73, "PBE0-D3(BJ)": 3.68, "r²SCAN-D4": 3.65, "B2GP-PLYP-D3(BJ)": 3.77, "CCSD(T)": 3.71}, "agreement": "They agree on its sign, and span 0.12 eV (3% of ωB97M-V's).", "of_which_eV": {"zero-point": -0.04, "spin–orbit": -0.29}}, {"dissociative ionisation": "e⁻ + FeI(CO) → Fe(CO)⁺ + I + 2 e⁻", "eV": {"ωB97M-V": 10.03, "PBE0-D3(BJ)": 10.39, "r²SCAN-D4": 10.7, "B2GP-PLYP-D3(BJ)": 10.38, "CCSD(T)": 10.41}, "agreement": "They agree on its sign, and span 0.67 eV (7% of ωB97M-V's).", "of_which_eV": {"zero-point": -0.02, "spin–orbit": -0.29}, "dissociation_energy_of_FeI(CO)⁺_into_these_in_ωB97M-V_eV": 2.02}, {"dissociative ionisation": "e⁻ + FeI(CO) → Fe(CO) + I⁺ + 2 e⁻", "eV": {"ωB97M-V": 14.06, "PBE0-D3(BJ)": 14.05, "r²SCAN-D4": 14.03, "B2GP-PLYP-D3(BJ)": 14.04, "CCSD(T)": 13.97}, "agreement": "They agree on its sign, and span 0.09 eV (1% of ωB97M-V's).", "of_which_eV": {"zero-point": -0.04, "spin–orbit": -0.5}, "dissociation_energy_of_FeI(CO)⁺_into_these_in_ωB97M-V_eV": 6.04}, {"dissociative attachment": "e⁻ + FeI(CO) → Fe(CO)⁻ + I", "eV": {"ωB97M-V": 2.76, "PBE0-D3(BJ)": 2.85, "r²SCAN-D4": 2.75, "B2GP-PLYP-D3(BJ)": 3.05, "CCSD(T)": 2.51}, "agreement": "They agree on its sign, and span 0.54 eV (20% of ωB97M-V's).", "of_which_eV": {"zero-point": -0.04, "spin–orbit": -0.29}, "dissociation_energy_of_FeI(CO)⁻_into_these_in_ωB97M-V_eV": 4.23}, {"dissociative attachment": "e⁻ + FeI(CO) → Fe(CO) + I⁻", "eV": {"ωB97M-V": 0.81, "PBE0-D3(BJ)": 0.72, "r²SCAN-D4": 0.64, "B2GP-PLYP-D3(BJ)": 0.86, "CCSD(T)": 0.77}, "agreement": "They agree on its sign, and span 0.22 eV (27% of ωB97M-V's).", "of_which_eV": {"zero-point": -0.04, "spin–orbit": 0.02}, "dissociation_energy_of_FeI(CO)⁻_into_these_in_ωB97M-V_eV": 2.28}, {"ion pair": "e⁻ + FeI(CO) → Fe(CO)⁺ + I⁻ + e⁻", "eV": {"ωB97M-V": 7.11, "PBE0-D3(BJ)": 7.42, "r²SCAN-D4": 7.7, "B2GP-PLYP-D3(BJ)": 7.46, "CCSD(T)": 7.47}, "agreement": "They agree on its sign, and span 0.59 eV (8% of ωB97M-V's).", "of_which_eV": {"zero-point": -0.02, "spin–orbit": 0.02}}]}, {"parts": [{"species": "FeI", "name": "iron monoiodide", "spins": {"FeI": "sextet", "FeI⁺": "quintet", "FeI⁻": "quintet"}, "in_ωB97M-V_eV": {"adiabatic ionisation energy": 7.52, "adiabatic electron affinity": 1.91}}, {"species": "CO", "name": "carbon monoxide", "spins": {"CO": "singlet", "CO⁺": "doublet"}, "in_ωB97M-V_eV": {"adiabatic ionisation energy": 14.21}, "notes": ["No form of CO⁻ was found that holds its electron and lies less than 1 eV above CO, in ωB97X-D3(BJ) and without zero-point energy."]}], "thresholds": [{"bond dissociation energy at 0 K": "FeI(CO) → FeI + CO", "eV": {"ωB97M-V": 1.7, "PBE0-D3(BJ)": 1.82, "r²SCAN-D4": 2.22, "B2GP-PLYP-D3(BJ)": 1.97, "CCSD(T)": 1.7}, "agreement": "They agree on its sign, and span 0.52 eV (31% of ωB97M-V's).", "of_which_eV": {"zero-point": -0.07, "spin–orbit": 0.0}}, {"dissociative ionisation": "e⁻ + FeI(CO) → FeI⁺ + CO + 2 e⁻", "eV": {"ωB97M-V": 9.22, "PBE0-D3(BJ)": 9.43, "r²SCAN-D4": 9.8, "B2GP-PLYP-D3(BJ)": 9.63, "CCSD(T)": 9.38}, "agreement": "They agree on its sign, and span 0.58 eV (6% of ωB97M-V's).", "of_which_eV": {"zero-point": -0.07, "spin–orbit": -0.03}, "dissociation_energy_of_FeI(CO)⁺_into_these_in_ωB97M-V_eV": 1.2}, {"dissociative ionisation": "e⁻ + FeI(CO) → FeI + CO⁺ + 2 e⁻", "eV": {"ωB97M-V": 15.91, "PBE0-D3(BJ)": 15.8, "r²SCAN-D4": 16.06, "B2GP-PLYP-D3(BJ)": 16.0, "CCSD(T)": 15.7}, "agreement": "They agree on its sign, and span 0.36 eV (2% of ωB97M-V's).", "of_which_eV": {"zero-point": -0.06, "spin–orbit": 0.0}, "dissociation_energy_of_FeI(CO)⁺_into_these_in_ωB97M-V_eV": 7.9}, {"dissociative attachment": "e⁻ + FeI(CO) → FeI⁻ + CO", "eV": {"ωB97M-V": -0.21, "PBE0-D3(BJ)": 0.15, "r²SCAN-D4": 0.4, "B2GP-PLYP-D3(BJ)": 0.36, "CCSD(T)": -0.08}, "agreement": "They disagree on its sign, and span 0.61 eV (290% of ωB97M-V's).", "of_which_eV": {"zero-point": -0.07, "spin–orbit": 0.01}, "dissociation_energy_of_FeI(CO)⁻_into_these_in_ωB97M-V_eV": 1.26}, {"ion pair": "e⁻ + FeI(CO) → FeI⁻ + CO⁺ + e⁻", "eV": {"ωB97M-V": 14.0, "PBE0-D3(BJ)": 14.13, "r²SCAN-D4": 14.23, "B2GP-PLYP-D3(BJ)": 14.39, "CCSD(T)": 13.92}, "agreement": "They agree on its sign, and span 0.47 eV (3% of ωB97M-V's).", "of_which_eV": {"zero-point": -0.07, "spin–orbit": 0.01}}]}], "notes": ["In ωB97M-V the lowest dissociative ionisation here is e⁻ + FeI(CO) → FeI⁺ + CO + 2 e⁻, at 9.22 eV. It's the lowest in the other methods too.", "In ωB97M-V the lowest dissociative attachment here is e⁻ + FeI(CO) → FeI⁻ + CO, at -0.21 eV. It's the lowest in the other methods too."]}, "structures": [{"species": "FeI(CO)", "spin": "quartet", "⟨S²⟩_in_ωB97M-V": 3.83, "spins_relaxed": ["doublet", "quartet"], "starts_relaxed": {"by the learned potential": 66, "by DFT": 10}, "in_ωB97X-D3(BJ)": {"parts": [{"part": "Fe", "count": 1, "Hirshfeld_charge_e": 0.31, "Hirshfeld_spin": 3.11}, {"part": "I", "count": 1, "distances_Å": {"Fe–I": 2.478}, "Hirshfeld_charge_e": -0.29, "Hirshfeld_spin": 0.02}, {"part": "CO", "count": 1, "distances_Å": {"Fe–C": 1.842}, "Hirshfeld_charge_e": -0.01, "Hirshfeld_spin": -0.13}], "angles_degrees": {"C–Fe–I": [180]}, "zero_point_energy_eV": 0.224, "harmonic_wavenumbers_cm⁻¹": "26 37 230 355 357 475 2141", "atoms_Å": "Fe 0.000 0.000 0.000; I -1.570 -1.806 -0.642; C 1.175 1.334 0.482; O 1.901 2.158 0.781"}}, {"species": "FeI(CO)⁺", "spin": "quintet", "⟨S²⟩_in_ωB97M-V": 6.01, "spins_relaxed": ["singlet", "triplet", "quintet"], "starts_relaxed": {"by the learned potential": 26, "by DFT": 7}, "in_ωB97X-D3(BJ)": {"parts": [{"part": "Fe", "count": 1, "Hirshfeld_charge_e": 0.62, "Hirshfeld_spin": 3.65}, {"part": "I", "count": 1, "distances_Å": {"Fe–I": 2.375}, "Hirshfeld_charge_e": 0.07, "Hirshfeld_spin": 0.29}, {"part": "CO", "count": 1, "distances_Å": {"Fe–C": 2.21}, "Hirshfeld_charge_e": 0.32, "Hirshfeld_spin": 0.05}], "angles_degrees": {"C–Fe–I": [177]}, "zero_point_energy_eV": 0.216, "harmonic_wavenumbers_cm⁻¹": "15 209 260 263 369 2370", "atoms_Å": "Fe 0.000 0.000 0.000; I -1.528 -1.676 -0.705; C 1.331 1.634 0.666; O 1.994 2.461 1.000"}}, {"species": "FeI(CO)⁻", "spin": "triplet", "⟨S²⟩_in_ωB97M-V": 2.41, "spins_relaxed": ["singlet", "triplet", "quintet"], "starts_relaxed": {"by the learned potential": 42, "by DFT": 13}, "in_ωB97X-D3(BJ)": {"parts": [{"part": "Fe", "count": 1, "Hirshfeld_charge_e": -0.13, "Hirshfeld_spin": 2.48}, {"part": "I", "count": 1, "distances_Å": {"Fe–I": 2.514}, "Hirshfeld_charge_e": -0.46, "Hirshfeld_spin": 0.02}, {"part": "CO", "count": 1, "distances_Å": {"Fe–C": 1.717}, "Hirshfeld_charge_e": -0.41, "Hirshfeld_spin": -0.5}], "angles_degrees": {"C–Fe–I": [180]}, "zero_point_energy_eV": 0.233, "harmonic_wavenumbers_cm⁻¹": "71 75 201 457 459 583 1919", "atoms_Å": "Fe 0.000 0.000 0.000; I -1.576 -1.854 -0.633; C 1.076 1.265 0.435; O 1.813 2.133 0.733"}}], "notes_on_the_results": {"doubts": ["ωB97M-V is 0.38 eV from CCSD(T) for e⁻ + FeI(CO) → Fe(CO)⁺ + I + 2 e⁻ (and over 0.35 eV for 1 more threshold), so the main value is unsure.", "The spin–orbit shift, which is only rough for a transition metal's ions, is 0.50 eV for e⁻ + FeI(CO) → Fe(CO) + I⁺ + 2 e⁻.", "In ωB97M-V, FeI(CO)⁻ is a mixture of spins (⟨S²⟩ is 2.41, against 2.00 for a pure triplet), and no energy is corrected for that.", "The methods disagree on the spin of Fe(CO): the triplet is lower in ωB97M-V, by up to 0.18 eV. The relaxed Fe(CO) is taken as the quintet in every method.", "The methods disagree on the spin of Fe(CO): in CCSD(T) the triplet, at the anion's structure, is 0.06 eV below the relaxed quintet that is given, in electronic energy.", "In ωB97M-V, Fe(CO)⁻ is a mixture of spins (⟨S²⟩ is 4.17, against 3.75 for a pure quartet), and no energy is corrected for that.", "The methods disagree on the spin of FeI: the quartet is lower in ωB97M-V, by up to 0.26 eV. The relaxed FeI is taken as the sextet in every method.", "In ωB97M-V, FeI(CO)⁻ at the neutral's structure is a mixture of spins (⟨S²⟩ is 2.54, against 2.00 for a pure triplet), and no energy is corrected for that."]}, "run_times": ["search over shapes, conformers and spins, with the learned potential OrbMol-v2, 2 runs (3 to 4 atoms): 19 to 22 s each on 4 vCPUs (AMD EPYC).", "ωB97X-D3(BJ) relaxations of a neutral species, with its vibrations, and its single points in four functionals and with spin–orbit coupling, and its ions at that structure, its Hartree–Fock orbitals and its dipole in small fields, in PySCF, 5 runs (1 to 4 atoms): 21 to 1,137 s each on 4 vCPUs (AMD EPYC, Intel Xeon).", "CCSD(T) in a quadruple-zeta basis, in PySCF, 6 runs (4 atoms): 271 to 516 s each on 16 vCPUs (AMD EPYC).", "search over the ions' shapes, conformers and spins, with the learned potential OrbMol-v2, 2 runs (3 to 4 atoms): 19 to 25 s each on 4 vCPUs (AMD EPYC).", "ωB97X-D3(BJ) relaxations of a cation, with its vibrations, and its single points in four functionals and with spin–orbit coupling, in PySCF, 5 runs (1 to 4 atoms): 26 to 553 s each on 4 vCPUs (AMD EPYC, Intel Xeon).", "ωB97X-D3(BJ) relaxations of an anion, with its vibrations, and its single points in four functionals and with spin–orbit coupling, in PySCF, 4 runs (1 to 4 atoms): 39 to 1,205 s each on 4 vCPUs (AMD EPYC).", "CCSD(T) in a quadruple-zeta basis, in PySCF, 6 runs (2 to 3 atoms): 96 to 421 s each on 8 vCPUs (AMD EPYC).", "CCSD(T) in a quadruple-zeta basis, in PySCF, 5 runs (1 to 2 atoms): 7 to 45 s each on 4 vCPUs (AMD EPYC).", "ωB97X-D3(BJ) relaxations of an anion, in PySCF (2 atoms): 14 s on 4 vCPUs (AMD EPYC)."]}